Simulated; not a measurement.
{"formula": "CsGeVCl6", "space_group": "P312", "property": "magnetic ground state among collinear orders", "method": {"name": "r²SCAN+U+rVV10 (U = 1 eV on V)", "program": "dft", "known_error": "On oxides and halides with a U in our tests, it told rightly whether a magnet has a net moment or is an antiferromagnet in 158 of 184, missed measured ordered moments by 0.3 μB on average, and gave an order to 10 of 11 that really have none. Its competing phases and elements may have used any of our builds. Put on one zero, their energies agreed within 0.13 meV per atom in nine of ten, but about one magnetic run in fifty ended in another state."}, "notes": ["The moments are spins alone, and a site's is that within a sphere whose radius is about 0.4 of its atom's shortest bond.", "In our tests on five chlorides and bromides, the gap in r²SCAN with a U was up to 1.5 eV too narrow."], "caution": "Some of these results are doubtful; see the notes after them.", "values": {"magnetic_order": "ferromagnetic", "kind_of_order_is_decided_in_this_method": false, "net_moment_μB_per_formula_unit": 2.0, "magnetisation_T": 0.082, "site_moments_μB": {"V": 1.78}, "list_of_orders": [{"order": "spins opposed in none of the V–V pairs at 6.55 Å and half at 7.68 Å", "energy_meV_per_magnetic_atom": 0.0}, {"order": "spins opposed in none of the V–V pairs at 6.55 Å and all at 7.68 Å", "energy_meV_per_magnetic_atom": 0.0}, {"order": "parallel spins", "energy_meV_per_magnetic_atom": 0}, {"order": "spins opposed in 2/3 of the V–V pairs at 6.55 Å and half at 7.68 Å", "energy_meV_per_magnetic_atom": 4.0}]}, "structure": {"cell": {"a": 6.552, "c": 7.679}, "sites": [["Cs", "1a", 0, 0, 0], ["Ge", "1d", "1/3", "2/3", 0.5], ["V", "1f", "2/3", "1/3", 0.5], ["Cl", "6l", 0.3768, 0.0276, 0.6814]], "relaxed_in": "r²SCAN+U+rVV10 (U = 1 eV on V)", "starting_structure": "a calculated one from the Alexandria database"}, "ground_state": {"method": "r²SCAN+U+rVV10", "program": "dft", "energy_above_hull_meV_per_atom": 88}, "notes_on_the_results": {"notes": ["By their coarse meshes of k-points, the list's energies can be several meV off.", "The magnetic order is undecided, since the lowest states are too close to rank with confidence. One of them has opposed spins and no net moment, and the values are for another.", "This is the lowest state found from seven collinear starts. The list's distances and energies, per V, are from rougher runs with fewer k-points, on the structure relaxed from parallel spins. With the full k-points, and relaxed only where that promised a gain, the best other state lies within 0.1 meV per V of it. In the rougher runs, an opposed order at +4.0 meV per V has a gap in r²SCAN+U+rVV10 that is 0.09 eV wider than parallel spins'. The list leaves out further states, from +4.0 up.", "The electrons with a U may settle in several states, and this is the lowest that a search found in this cell."]}}